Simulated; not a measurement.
{"material": "Tl on InAlAs₂(001)", "family": "semiconductors under one contact", "design": {"semiconductor": "InAlAs2", "face": "(001)", "contact": "Tl"}, "name": "Tl on InAlAs₂(001)", "semiconductor": "InAlAs2", "semiconductor_face": "(001)", "contact": "Tl", "contact_structure": "hcp", "contact_space_group": "P6_3/mmc", "spin": "none, so any magnetic order is left out", "terminating_element": null, "segregated_element": null, "method": "Periodic cells of alternating semiconductor and contact, each with two interfaces and its own orientation of the contact, which takes the strain. The learned potential PET-MAD chose each cell's endings and arrangement. Our DFT code then relaxed all but the semiconductor's middle in r²SCAN (PAW, 480 eV). A barrier joins r²SCAN's Fermi level to the bulk's HSE06 band edges through the electrostatic potential in that middle, with spin–orbit coupling in the valence edge. It and the interface energy are means of the cell's two interfaces. The interface energy is against the bulk semiconductor and the strained contact, whose strain energy is the learned potential's, at the chemical potentials given, which are in the middle of any range that is left free, and against the pure element for any added atoms. That with no reservoir has each cell at the potentials that favour it least, of those that the two crystals allow with the difference between the two mixed elements held as given. A relaxation has settled once its forces are under 0.12 eV/Å and the next step promises under 0.03 eV, or once they are under 0.35 eV/Å and two steps have gained under 0.03 eV.", "check_against_measurements": {"summary": "The calculated electron barriers were compared with 84 published values, for cleanly laid metals and a few silicides on 16 semiconductors, and their difference between two semiconductors under one contact was 0.42 eV off (root mean square), or 0.38 eV without two partly finished cases. Diamond, SiC, GaN and ZnO were then set aside, as their barriers had been 0.6 to 1.2 eV off in separate checks of changing the contact, and on the other eleven it was 0.30 eV off, against 0.58 eV for predicting none, with barriers that were 0.16 eV too low on average, and nearly 0.4 eV on ZnS, ZnTe and CdTe. The difference between two contacts on one III–V crystal was worse than predicting none, and so was that between two nitrides or other such compounds on Si or Ge. On Ge, counting a later comparison, six of the seven contacts that were calculated under 0.35 eV measure 0.49 to 0.60. The ordered alloys, InAs, GaSb, AlSb, AlP, BP, BAs, BeTe, CdSe, the polar faces of CdS, compound contacts on any of these but Si and Ge, hole barriers, interface energies and the effect of changing the face are unchecked.", "properties": {"electron barrier": {"bar": "missed, with an error in a change of 0.42 eV, against a bar of 0.40 and 1.50 for predicting no change, once two partly finished cases are counted", "least_change_taken_as_resolved": "0.45 eV"}}, "failed": {"a barrier's change between two contacts on one III–V crystal": "an error in a change of 0.22 eV, against a bar of 0.40 and 0.17 for predicting no change", "a barrier's change between two nitrides or other such compounds on Si or Ge": "an error in a change of 0.36 eV, against a bar of 0.40 and 0.26 for predicting no change"}}, "notes": ["with one cell, the barrier is that of the arrangement found, and another search could give a different one", "arsenic's chemical potential is against its layers as r²SCAN relaxed them, which lie much further apart than in grey arsenic", "every interface is clean and at 0 K; the search lets the outer 3 to 4 Å of each crystal mix, which for a reactive metal can take up most or all of the contact, as that may be only 11 Å thick", "the search is short and can miss the lowest arrangement, and the barriers have no image lowering or band bending", "the k-mesh is shifted to leave out the zone's centre, so states at a band's very edge aren't sampled; a negative barrier means that the Fermi level lies in the band, and its size is rough", "VASP supplied the band edges' small steps from the k-mesh to the true extrema, and the spin–orbit shift", "the two mixed elements' chemical potentials differ as the energies of formation of InAs and AlAs do, or as nearly as the contact allows", "InAlAs₂ is an ordered crystal, which stands for the alloy with equal parts"], "caution": "Some of these results are doubtful; see the notes after them.", "electron_barrier_eV": 0.75, "hole_barrier_eV": 0.61, "hse06_band_gap_eV": 1.36, "interface_energy_J_per_m2": 0.67, "interface_energy_with_no_reservoir_J_per_m2": 0.78, "values_are": "means over the cells", "cells_without_a_result": 0, "barrier_standard_error_eV": 0.14, "barrier_standard_error_is": "from the difference between a cell's two interfaces", "chemical_potentials_against_the_elements_eV": {"In": -0.37, "Al": -0.85, "As": -0.37, "Tl": 0.0}, "cells": [{"contact_face": "(0001)", "contact_strains_percent": [-0.2, -4.0], "area_angstrom2": 51.8, "formula": "Al12As26In12Tl28", "electron_barrier_eV": 0.75, "hole_barrier_eV": 0.61, "interface_energy_J_per_m2": 0.67, "rough_electron_barriers_at_the_semiconductors_upper_and_lower_faces_from_the_field_in_its_middle_eV": [0.89, 0.61], "k_mesh": [6, 4, 1], "largest_force_eV_per_angstrom": 0.083, "relaxation_settled": true, "thickest_mixed_layer_angstrom": 0.0, "contact_atoms": 28, "contact_atoms_over_3.6_angstrom_from_the_semiconductors": 20, "structure_from_the_learned_potential": {"lattice_angstrom": [[4.156, 4.156, 0.0], [-8.311, 4.156, 0.0], [-0.481, 2.2, 41.099]], "species": ["Tl", "Tl", "Tl", "Tl", "Tl", "Tl", "Tl", "Tl", "As", "As", "Tl", "In", "In", "In", "As", "As", "As", "Al", "Al", "Al", "As", "As", "As", "In", "In", "In", "As", "As", "As", "Al", "Al", "Al", "As", "As", "As", "In", "In", "In", "As", "As", "As", "Al", "Al", "Al", "As", "As", "As", "In", "In", "In", "As", "As", "As", "Al", "Al", "Al", "As", "As", "As", "Tl", "Tl", "Tl", "Tl", "Tl", "Tl", "Tl", "Tl", "Tl", "Tl", "Tl", "Tl", "Tl", "Tl", "Tl", "Tl", "Tl", "Tl", "Tl"], "cartesian_positions_angstrom": [[0.499, 3.854, -16.224], [-2.154, 6.345, -16.194], [-0.52, 0.462, -16.164], [-2.758, 3.166, -15.74], [-5.565, 5.342, -15.517], [-0.164, 5.64, -13.367], [-3.828, 7.008, -13.228], [-0.054, 2.225, -13.18], [-2.368, 4.079, -11.991], [2.091, 4.186, -11.97], [-5.291, 4.298, -12.15], [-2.102, 2.071, -10.221], [-2.06, 6.147, -10.288], [2.091, 2.23, -10.177], [-4.17, 2.067, -8.61], [-0.009, 2.085, -8.62], [-4.115, 6.248, -8.616], [-4.163, 4.155, -7.265], [0.01, 0.011, -7.255], [-0.003, 4.157, -7.246], [-6.232, 4.161, -5.908], [2.085, 4.157, -5.911], [-2.085, 4.151, -5.912], [-2.078, 6.233, -4.298], [-6.233, 6.233, -4.298], [-2.078, 2.078, -4.298], [-4.156, 2.078, -2.695], [-4.156, 6.233, -2.695], [0.0, 2.078, -2.695], [-4.156, 4.156, -1.348], [0.0, 0.0, -1.348], [0.0, 4.156, -1.348], [-6.233, 4.156, 0.0], [2.078, 4.156, 0.0], [-2.078, 4.156, 0.0], [-2.078, 6.233, 1.603], [-6.233, 6.233, 1.603], [-2.078, 2.078, 1.603], [-4.156, 2.078, 3.206], [-4.156, 6.233, 3.206], [0.0, 2.078, 3.206], [-4.156, 4.156, 4.554], [0.0, 0.0, 4.554], [0.0, 4.156, 4.554], [-6.235, 4.152, 5.898], [2.077, 4.148, 5.902], [-2.077, 4.145, 5.897], [-2.084, 6.225, 7.498], [-2.079, 2.07, 7.512], [2.07, 2.071, 7.514], [-0.009, 6.229, 9.11], [-4.153, 6.213, 9.116], [-0.005, 2.06, 9.129], [-0.016, 4.154, 10.464], [-4.163, 4.14, 10.48], [-4.139, 8.282, 10.478], [2.072, 4.125, 11.828], [-2.078, 4.154, 11.891], [-6.238, 4.125, 11.911], [-0.436, 6.202, 13.414], [-3.6, 6.218, 13.467], [-1.489, 2.017, 13.633], [1.596, 2.097, 13.686], [-2.465, 3.622, 16.358], [0.83, 4.367, 16.383], [-0.044, 0.906, 16.513], [-1.67, 6.889, 16.537], [-5.055, 5.958, 16.537], [-3.329, 5.29, 19.358], [0.038, 6.059, 19.326], [2.458, 3.546, 19.424], [-6.627, 4.434, 19.505], [-0.85, 2.744, 19.265], [-1.811, 6.697, 22.152], [-2.702, 3.456, 22.117], [-0.274, 0.901, 22.153], [-5.109, 5.93, 22.409], [0.67, 4.142, 22.23]]}, "structure_relaxed_in_r2scan": {"lattice_angstrom": [[4.156, 4.156, 0.0], [-8.311, 4.156, 0.0], [-0.233, 2.372, 41.049]], "species": ["Tl", "Tl", "Tl", "Tl", "Tl", "Tl", "Tl", "Tl", "As", "As", "Tl", "In", "In", "In", "As", "As", "As", "Al", "Al", "Al", "As", "As", "As", "In", "In", "In", "As", "As", "As", "Al", "Al", "Al", "As", "As", "As", "In", "In", "In", "As", "As", "As", "Al", "Al", "Al", "As", "As", "As", "In", "In", "In", "As", "As", "As", "Al", "Al", "Al", "As", "As", "As", "Tl", "Tl", "Tl", "Tl", "Tl", "Tl", "Tl", "Tl", "Tl", "Tl", "Tl", "Tl", "Tl", "Tl", "Tl", "Tl", "Tl", "Tl", "Tl"], "cartesian_positions_angstrom": [[0.653, 3.846, -16.29], [-2.147, 6.145, -16.132], [-0.302, 0.538, -16.365], [-2.855, 2.981, -15.952], [-5.472, 5.315, -15.49], [-0.156, 5.741, -13.268], [-3.822, 6.974, -13.253], [-0.139, 2.24, -13.244], [-2.476, 4.093, -11.964], [2.088, 4.225, -11.967], [-5.394, 4.337, -12.041], [-2.125, 2.093, -10.222], [-2.052, 6.136, -10.285], [2.081, 2.32, -10.148], [-4.175, 2.055, -8.578], [-0.026, 2.089, -8.612], [-4.112, 6.266, -8.606], [-4.161, 4.162, -7.265], [0.017, 0.014, -7.244], [-0.001, 4.152, -7.229], [-6.225, 4.164, -5.9], [2.088, 4.156, -5.903], [-2.087, 4.153, -5.903], [-2.078, 6.233, -4.298], [-6.233, 6.233, -4.298], [-2.078, 2.078, -4.298], [-4.156, 2.078, -2.695], [-4.156, 6.233, -2.695], [0.0, 2.078, -2.695], [-4.156, 4.156, -1.348], [0.0, 0.0, -1.348], [0.0, 4.156, -1.348], [-6.233, 4.156, 0.0], [2.078, 4.156, 0.0], [-2.078, 4.156, 0.0], [-2.078, 6.233, 1.603], [-6.233, 6.233, 1.603], [-2.078, 2.078, 1.603], [-4.156, 2.078, 3.206], [-4.156, 6.233, 3.206], [0.0, 2.078, 3.206], [-4.156, 4.156, 4.554], [0.0, 0.0, 4.554], [0.0, 4.156, 4.554], [-6.237, 4.152, 5.901], [2.075, 4.148, 5.9], [-2.078, 4.144, 5.9], [-2.089, 6.224, 7.5], [-2.084, 2.065, 7.51], [2.057, 2.073, 7.51], [-0.015, 6.225, 9.102], [-4.169, 6.212, 9.097], [-0.015, 2.058, 9.118], [-0.037, 4.147, 10.459], [-4.179, 4.142, 10.459], [-4.16, 8.28, 10.463], [2.056, 4.102, 11.796], [-2.117, 4.151, 11.869], [-6.246, 4.139, 11.882], [-0.463, 6.201, 13.4], [-3.617, 6.234, 13.445], [-1.513, 1.996, 13.622], [1.573, 2.087, 13.73], [-2.508, 3.555, 16.294], [0.69, 4.275, 16.412], [-0.282, 0.747, 16.678], [-1.802, 6.837, 16.596], [-5.232, 5.833, 16.658], [-2.946, 5.371, 19.267], [0.351, 6.204, 19.058], [2.83, 3.581, 19.556], [-6.246, 4.522, 19.709], [-0.503, 2.79, 19.224], [-2.006, 6.636, 22.177], [-2.888, 3.462, 21.944], [-0.384, 0.946, 22.202], [-5.297, 6.06, 22.539], [0.466, 4.312, 21.894]]}}], "notes_on_the_results": {"notes": ["the search could add or remove atoms at the chemical potentials given, as if from a reservoir, and the interface energy includes what that gained; had the two crystals been their only source, with pure elements left over or the alloy's proportions shifted, the same cells would give 0.78 J/m², or less if those elements reacted in turn", "along (001) this ordered alloy is a stack of pure planes, and the search tried only three of each face's four endings, so which parent compound's layer meets the contact, and a surplus of up to a plane, may come from that limit or from only a slight preference"]}, "run_times": ["structure search with the learned potential PET-MAD (78 atoms): 323 s on 16 vCPUs (AMD EPYC).", "r²SCAN relaxation in our DFT code (78 atoms): 117 s on 16 vCPUs (Intel Xeon).", "r²SCAN single point in our DFT code (78 atoms): 610 s on 16 vCPUs (Intel Xeon)."]}